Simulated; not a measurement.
{"molecule": "c-C5H10", "what": "How cyclopentane ionises, takes up an electron and breaks into ions, in the gas", "formula": "C5H10", "smiles": "C1CCCC1", "about": "Each species is calculated as one molecule in vacuum, in its lowest form found. Molecules are chosen to fill series, and some have never been made.", "series": ["The ions of alkanes, in the gas", "Ions by the loss of H from alkanes, in the gas"], "method": {"program": "PySCF 2.15.1, with density fitting. Our own code converges most of its orbitals, by direct minimisation, moves the atoms, and does some of its sums in a faster order.", "structures": "Relaxed in ωB97X-D3(BJ) and def2-TZVP (def2-SVP on C and H past 12 atoms), with core potentials beyond Kr, and with diffuse s and p functions for an anion. Differences of its forces gave the harmonic vibrations. Hirshfeld's charges and spins rest on spherical, spin-restricted Hartree–Fock atoms in their ground configurations, with fractional fillings.", "search": "A neutral's shapes, conformers and spins were searched with the learned potential OrbMol-v2, and then with DFT. Each ion was relaxed in its likely spins, first in def2-SVP, from the neutral's structure, from forms that the potential proposed and, with up to 8 atoms, from stretched and bent ones. It's the lowest form that any start reached, even if its bonds changed. Other isomers weren't searched for, and may lie lower. For c-C5H10⁺, a low form with other bonds that the search had passed over was then tried in ωB97M-V. Whatever its spin, such a further form is given only if, with the shared terms, it's over 0.05 eV below the first in ωB97M-V, and below it in another functional too.", "energies": "Differences of single points on those structures, with all electrons and scalar relativity (X2C), in x2c-TZVPPall with diffuse s, p and d functions (on H, x2c-TZVPall with a diffuse s). Each electronic state is the lowest found in ωB97X-D3(BJ), and the other methods start from it. Open shells are unrestricted, and so is a singlet where that was found to lower it. The main method is ωB97M-V, whose VV10 term is added after convergence, and B2GP-PLYP is a double hybrid. Each species has the spin that is lowest in ωB97M-V, unless all three other functionals put another lower. PBE0, and r²SCAN more so, tend to spread a hole or an extra electron too widely, which makes such ions too stable. An anion counts only if it holds its electron, in ωB97M-V and at its own structure, since the energy of one that doesn't depends on the basis.", "CCSD(T)": "On BHandHLYP's determinant of the same state, in x2c-QZVPPall with diffuse s to f functions (on H, x2c-TZVPPall with diffuse s and p). The empty orbitals are cut to the natural ones with fillings over about 10⁻⁴, and MP2 adds the rest. The valence is correlated, with the outer core of groups 1 to 12 and the filled d shell of groups 13 and 14. It isn't extrapolated to a complete basis.", "shared_terms": "Every method's value includes the same spin–orbit shift, from two-component X2C with Boettger's screening, in a split-valence basis, with 30% exact and 70% non-collinear Slater exchange, whose spin part is scaled where a transition metal's spin would otherwise change. In tests that scaling itself lowered a state by up to 0.14 eV (2% of an ionisation energy), and which states had it isn't recorded. The shift can also miss much of a degenerate level's lowering, which matters most in small radicals of heavy metals. Adiabatic values and thresholds are for 0 K, with the same unscaled zero-point energies. Vertical ones have none. An affinity is positive where the anion lies below the neutral."}, "checks_against_measurements": ["On 58 measured vertical ionisation energies of main-group molecules (all closed-shell, and mostly halides, hydrides and organics), ωB97M-V is off by a mean of 0.14 eV (1.3%), which passes the limit of 3% that was set beforehand, as do its trends. Its mean signed error is -0.7%, and its largest is 0.64 eV. Its differences between related molecules are 8% off, and 123 of the 123 that are clearly not zero have the right sign. The other methods' mean errors are PBE0-D3(BJ) 2.6% on 58, r²SCAN-D4 3.9% on 58, B2GP-PLYP-D3(BJ) 1.5% on 58, CCSD(T) 0.8% on 57.", "On 34 measured adiabatic ionisation energies of main-group molecules (mostly small hydrides, halides and alkyls, and none of Ga, In, Sn or Zn), ωB97M-V is off by a mean of 0.16 eV (1.6%), which passes the limit of 3% that was set beforehand, as do its trends. Its mean signed error is -1.5%, and its largest is 0.49 eV. Its differences between related molecules are 6% off, and 62 of the 63 that are clearly not zero have the right sign. The other methods' mean errors are PBE0-D3(BJ) 2.0% on 52, r²SCAN-D4 2.6% on 52, B2GP-PLYP-D3(BJ) 1.4% on 52, CCSD(T) 0.7% on 52. Cases that ωB97M-V was probably fitted to don't count for it.", "On 16 measured thresholds of dissociative ionisation (of halomethanes, three hydrides and three carbonyls), ωB97M-V is off by a mean of 0.25 eV (2.1%), which passes the limit of 3% that was set beforehand, as do its trends. Its mean signed error is -2.1%, and its largest is 0.86 eV. Its differences between related molecules are 8% off, and 20 of the 21 that are clearly not zero have the right sign. The other methods' mean errors are PBE0-D3(BJ) 0.8% on 16, r²SCAN-D4 2.1% on 16, B2GP-PLYP-D3(BJ) 4.0% on 16, CCSD(T) 1.0% on 14.", "Vertical affinities and the other thresholds have no check of their own."], "check_of_the_search": "120 of these molecules, of up to 25 atoms, were drawn at random and calculated again from other starts, with twice the search. Of 63 main-group ones, 59 kept their ionisation energies and adiabatic affinity within 0.05 eV (about 0.5% of an ionisation energy), and in 1 a value changed by over 0.2 eV or only one search found the ion. Of 57 with a transition metal, 54 kept their ionisation energies and adiabatic affinity within 0.05 eV (about 0.5% of an ionisation energy), and in none a value changed by over 0.2 eV or only one search found the ion.", "check_in_a_second_code": "Psi4 1.11 repeated ωB97M-V's single points for 56 small molecules drawn at random, from its own first guess and with no search for the electronic state. Of 99 adiabatic ionisation energies and affinities, 88 agree within 0.02 eV (about 0.2% of an ionisation energy, or 1% of an affinity), and 9 differ by over 0.1 eV. In 8 of those Psi4's total energies are the higher, as they would be if it stopped in a higher state. The median difference is 0.3 meV. ", "ionisation": {"vertical_ionisation_energy": {"eV": {"ωB97M-V": 11.11, "PBE0-D3(BJ)": 10.81, "r²SCAN-D4": 10.54, "B2GP-PLYP-D3(BJ)": 11.19, "CCSD(T)": 11.42}, "agreement": "They agree on its sign, and span 0.88 eV (8% of ωB97M-V's).", "of_which_eV": {"spin–orbit": 0.0}}, "adiabatic_ionisation_energy": {"eV": {"ωB97M-V": 10.1, "PBE0-D3(BJ)": 10.02, "r²SCAN-D4": 9.82, "B2GP-PLYP-D3(BJ)": 10.09, "CCSD(T)": 10.26}, "agreement": "They agree on its sign, and span 0.44 eV (4% of ωB97M-V's).", "of_which_eV": {"zero-point": -0.14, "spin–orbit": 0.0}}, "the_ion's_relaxation_from_the_neutral's_structure_in_ωB97M-V_eV": -0.86, "the_orbital_that_is_emptied_in_ωB97M-V": {"percent_on": {"C 2p": 53, "H 1s": 46}, "rms_radius_Å": 1.9, "without_that_electron_it_is_a": "doublet"}}, "attachment": {"notes": ["At the neutral's structure, c-C5H10⁻ isn't bound in these calculations, so no vertical affinity is given.", "No form of c-C5H10⁻ was found that holds its electron and lies less than 1 eV above c-C5H10, in ωB97X-D3(BJ) and without zero-point energy."]}, "breaking": {"a_threshold_is": "The least energy that an electron has to bring, for two parts at rest in their lowest forms. An ion can appear later than that, since no barrier or rate of breaking is calculated, and attachment happens only at the molecule's resonances, which aren't calculated either. A negative threshold means that the step gives out energy. To break a bond into neutrals or an ion pair, an electron usually has to excite the molecule first, which can take several eV more than the energy given. Only the breaks that are listed were calculated, and another, such as one within a ligand or the loss of H2 or HX, may need less.", "breaks": [{"parts": [{"species": "C5H9 (SMILES [CH]1CCCC1)", "spins": {"C5H9 (SMILES [CH]1CCCC1)": "doublet", "C5H9⁺ (from the SMILES [CH]1CCCC1)": "singlet", "C5H9⁻ (from the SMILES [CH]1CCCC1)": "singlet"}, "in_ωB97M-V_eV": {"adiabatic ionisation energy": 7.0, "adiabatic electron affinity": -0.2}}, {"species": "H", "name": "hydrogen atom", "spins": {"H": "doublet", "H⁺": "singlet", "H⁻": "singlet"}, "in_ωB97M-V_eV": {"adiabatic ionisation energy": 13.45, "adiabatic electron affinity": 0.76}}], "thresholds": [{"bond dissociation energy at 0 K": "c-C5H10 → C5H9 (SMILES [CH]1CCCC1) + H", "eV": {"ωB97M-V": 4.05, "PBE0-D3(BJ)": 3.89, "r²SCAN-D4": 3.8, "B2GP-PLYP-D3(BJ)": 3.98, "CCSD(T)": 4.09}, "agreement": "They agree on its sign, and span 0.29 eV (7% of ωB97M-V's).", "of_which_eV": {"zero-point": -0.4, "spin–orbit": 0.0}}, {"dissociative ionisation": "e⁻ + c-C5H10 → C5H9⁺ (from the SMILES [CH]1CCCC1) + H + 2 e⁻", "eV": {"ωB97M-V": 11.06, "PBE0-D3(BJ)": 11.01, "r²SCAN-D4": 10.98, "B2GP-PLYP-D3(BJ)": 11.08, "CCSD(T)": 11.26}, "agreement": "They agree on its sign, and span 0.28 eV (3% of ωB97M-V's).", "of_which_eV": {"zero-point": -0.41, "spin–orbit": 0.0}, "dissociation_energy_of_c-C5H10⁺_into_these_in_ωB97M-V_eV": 0.95}, {"dissociative ionisation": "e⁻ + c-C5H10 → C5H9 (SMILES [CH]1CCCC1) + H⁺ + 2 e⁻", "eV": {"ωB97M-V": 17.51, "PBE0-D3(BJ)": 17.52, "r²SCAN-D4": 17.41, "B2GP-PLYP-D3(BJ)": 17.56, "CCSD(T)": 17.69}, "agreement": "They agree on its sign, and span 0.28 eV (2% of ωB97M-V's).", "of_which_eV": {"zero-point": -0.4, "spin–orbit": 0.0}, "dissociation_energy_of_c-C5H10⁺_into_these_in_ωB97M-V_eV": 7.4}, {"dissociative attachment": "e⁻ + c-C5H10 → C5H9⁻ (from the SMILES [CH]1CCCC1) + H", "eV": {"ωB97M-V": 4.26, "PBE0-D3(BJ)": 4.2, "r²SCAN-D4": 4.12, "B2GP-PLYP-D3(BJ)": 4.21, "CCSD(T)": 4.2}, "agreement": "They agree on its sign, and span 0.14 eV (3% of ωB97M-V's).", "of_which_eV": {"zero-point": -0.46, "spin–orbit": 0.0}}, {"dissociative attachment": "e⁻ + c-C5H10 → C5H9 (SMILES [CH]1CCCC1) + H⁻", "eV": {"ωB97M-V": 3.29, "PBE0-D3(BJ)": 3.3, "r²SCAN-D4": 3.13, "B2GP-PLYP-D3(BJ)": 3.47, "CCSD(T)": 3.36}, "agreement": "They agree on its sign, and span 0.34 eV (10% of ωB97M-V's).", "of_which_eV": {"zero-point": -0.4, "spin–orbit": 0.0}}, {"ion pair": "e⁻ + c-C5H10 → C5H9⁺ (from the SMILES [CH]1CCCC1) + H⁻ + e⁻", "eV": {"ωB97M-V": 10.3, "PBE0-D3(BJ)": 10.42, "r²SCAN-D4": 10.3, "B2GP-PLYP-D3(BJ)": 10.57, "CCSD(T)": 10.54}, "agreement": "They agree on its sign, and span 0.27 eV (3% of ωB97M-V's).", "of_which_eV": {"zero-point": -0.41, "spin–orbit": 0.0}}]}], "notes": ["In ωB97M-V the lowest dissociative ionisation here is e⁻ + c-C5H10 → C5H9⁺ (from the SMILES [CH]1CCCC1) + H + 2 e⁻, at 11.06 eV. It's the lowest in the other methods too.", "In ωB97M-V the lowest dissociative attachment here is e⁻ + c-C5H10 → C5H9 (SMILES [CH]1CCCC1) + H⁻, at 3.29 eV. It's the lowest in the other methods too."]}, "structures": [{"species": "c-C5H10", "spin": "singlet", "starts_relaxed": {"by the learned potential": 16, "by DFT": 1}, "in_ωB97X-D3(BJ)": {"parts": [{"part": "CH2", "count": 1, "distances_Å": {"C–H": [1.101, 1.102]}, "Hirshfeld_charge_e": 0.0}, {"part": "CH2", "count": 1, "distances_Å": {"C–C": 1.554, "C–H": [1.101, 1.102]}, "Hirshfeld_charge_e": 0.0}, {"part": "CH2", "count": 2, "distances_Å": {"C–C": 1.541, "C–H": [1.101, 1.104]}, "Hirshfeld_charge_e": 0.0}, {"part": "CH2", "count": 1, "distances_Å": {"C–C": [1.534, 1.545], "C–H": [1.101, 1.104]}, "Hirshfeld_charge_e": 0.0}], "zero_point_energy_eV": 3.856, "atoms_Å": "C 0.000 0.000 0.000; C 1.385 -0.701 -0.064; C 2.426 0.435 -0.114; C 1.731 1.599 0.600; C 0.297 1.515 0.065; H -0.634 -0.252 -0.864; H -0.552 -0.323 0.897; H 1.474 -1.382 -0.925; H 1.542 -1.315 0.838; H 3.390 0.154 0.338; H 2.627 0.720 -1.161; H 1.738 1.428 1.692; H 2.209 2.575 0.417; H -0.432 2.068 0.677; H 0.264 1.950 -0.949"}}, {"species": "c-C5H10⁺", "spin": "doublet", "⟨S²⟩_in_ωB97M-V": 0.75, "starts_relaxed": {"by the learned potential": 18, "by DFT": 2}, "in_ωB97X-D3(BJ)": {"parts": [{"part": "CH2", "count": 1, "distances_Å": {"C–H": [1.099, 1.102]}, "Hirshfeld_charge_e": 0.11, "Hirshfeld_spin": 0.05}, {"part": "CH2", "count": 1, "distances_Å": {"C–C": 1.543, "C–H": [1.1, 1.107]}, "Hirshfeld_charge_e": 0.13, "Hirshfeld_spin": 0.06}, {"part": "CH2", "count": 1, "distances_Å": {"C–C": 1.484, "C–H": [1.098, 1.098]}, "Hirshfeld_charge_e": 0.32, "Hirshfeld_spin": 0.41}, {"part": "CH2", "count": 1, "distances_Å": {"C–C": 2.075, "C–H": [1.098, 1.098]}, "Hirshfeld_charge_e": 0.31, "Hirshfeld_spin": 0.41}, {"part": "CH2", "count": 1, "distances_Å": {"C–C": [1.484, 1.544], "C–H": [1.1, 1.106]}, "Hirshfeld_charge_e": 0.13, "Hirshfeld_spin": 0.06}], "zero_point_energy_eV": 3.711, "atoms_Å": "C 0.000 0.000 0.000; C -0.129 1.498 0.347; C 1.140 2.160 -0.044; C 2.385 0.513 0.160; C 1.351 -0.460 0.591; H -0.010 -0.143 -1.092; H -0.833 -0.577 0.424; H -0.333 1.638 1.419; H -0.948 1.968 -0.230; H 1.356 2.298 -1.112; H 1.662 2.844 0.639; H 2.714 0.503 -0.888; H 3.094 0.949 0.877; H 1.299 -0.518 1.688; H 1.632 -1.455 0.197"}}], "run_times": ["search over shapes, conformers and spins, with the learned potential OrbMol-v2, 2 runs (14 to 15 atoms): 23 to 26 s each on 4 vCPUs (AMD EPYC).", "ωB97X-D3(BJ) relaxations of a neutral species, with its vibrations, and its single points in four functionals and with spin–orbit coupling, and its ions at that structure, its Hartree–Fock orbitals and its dipole in small fields, in PySCF, 3 runs (1 to 15 atoms): 6 to 414 s each on 4 vCPUs (AMD EPYC).", "CCSD(T) in a quadruple-zeta basis, in PySCF, 8 runs (14 to 15 atoms): 98 to 891 s each on 8 vCPUs (AMD EPYC).", "search over the ions' shapes, conformers and spins, with the learned potential OrbMol-v2, 2 runs (14 to 15 atoms): 47 to 86 s each on 4 vCPUs (AMD EPYC).", "ωB97X-D3(BJ) relaxations of a cation, with its vibrations, and its single points in four functionals and with spin–orbit coupling, in PySCF, 4 runs (1 to 15 atoms): 4 to 349 s each on 4 vCPUs (AMD EPYC).", "ωB97X-D3(BJ) relaxations of an anion, in PySCF (15 atoms): 51 s on 4 vCPUs (AMD EPYC).", "ωB97X-D3(BJ) relaxations of an anion, with its vibrations, and its single points in four functionals and with spin–orbit coupling, in PySCF, 2 runs (1 to 14 atoms): 4 to 361 s each on 4 vCPUs (AMD EPYC).", "CCSD(T) in a quadruple-zeta basis, in PySCF, 3 runs (1 atoms): 4 s each on 4 vCPUs (AMD EPYC)."]}